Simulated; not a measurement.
{"formula": "Mg2NF", "space_group": "I4_1/amd", "property": "point defect", "of": {"defect": "N on F's site"}, "method": {"name": "HSE06 supercell at one k-point, with the atoms held where r²SCAN left them after a search in PBEsol, and corrected for its size", "program": "VASP 6.6.1, with our DFT code for the band gap and the permittivities, and pydefect 0.10.1 for the correction", "known_error": "This sort of defect wasn't checked systematically, but donors' levels deeper than 0.1 eV were 0.3 eV from measured ones on average, and anion vacancies' 0.5 eV."}, "notes": ["Charges from +4 to −2 were calculated, in a supercell of 72 atoms whose images lie 10.1 Å apart. There, at one mean-value k-point, away from Γ, VASP relaxed 27 defect structures with PBEsol, and then, with r²SCAN, the best at each charge that the defect held. A relaxation stops, often at its first step in the second functional, once it is predicted to gain under 4 meV more in the first or 8 meV in the second, and that gain is counted. One that runs out of steps may have up to 50 meV left. The size correction (after Kumagai and Oba) uses a static permittivity of 9.0 to 12.5 by axis.", "Each charge's spin was chosen at a k-point that splits degenerate levels, and in PBEsol unless another came close there, so a higher one may be the true one. Only the nearest neighbours are listed, so longer bonds may be left out.", "The remaining notes are on the crystal's structure and ground state.", "The gap in r²SCAN is typically 20 to 30% too narrow, by our tests."], "caution": "Some of these results are doubtful; see the notes after them.", "structure": {"origin_choice": 2, "cell": {"a": 4.173, "c": 10.054}, "sites": [["Mg", "8e", 0, 0.25, 0.0874], ["N", "4a", 0, 0.75, 0.125], ["F", "4b", 0, 0.25, 0.375]], "relaxed_in": "r²SCAN", "starting_structure": "a calculated one from the Materials Project"}, "values": {"host_band_gap_eV": 3.6, "stable_charges": [1, 0, -1, -2], "transition_levels": [{"charges": "+1/0", "above_valence_band_eV": 0.28, "below_conduction_band_eV": 3.32}, {"charges": "0/-1", "above_valence_band_eV": 0.99, "below_conduction_band_eV": 2.61}, {"charges": "-1/-2", "above_valence_band_eV": 1.96, "below_conduction_band_eV": 1.64}]}, "ground_state": {"method": "r²SCAN", "program": "our DFT code", "energy_above_hull_meV_per_atom": 4, "magnetic_order": "none"}, "notes_on_the_results": {"notes": ["VASP then ran HSE06 on four of the defect's structures and on the perfect cell, with the atoms held. Those are the states that were stable in r²SCAN or might become so, and the hybrid hasn't tested any other charge. The valence-band top is the perfect cell's highest level, moved by r²SCAN's step from its k-point to the true top, and the gap of 3.6 eV is HSE06's by our DFT code.", "As the Fermi level rises through the gap, the defect's charge goes from +1 to 0, then −1, then −2. (+1/0) lies 0.28 eV above the valence-band top and 3.32 eV below the conduction-band bottom. (0/−1) lies 0.99 eV above the valence-band top and 2.61 eV below the conduction-band bottom. (−1/−2) lies 1.96 eV above the valence-band top and 1.64 eV below the conduction-band bottom.", "Counting from the valence-band top, the study from r²SCAN's energies, in the same gap, has (+1/0) at 0.65 eV; (0/−1) at 1.22 eV; (−1/−2) at 2.12 eV.", "At a charge of −2, it has 5 Mg at 2.02 to 2.26 Å, where F had 4 Mg at 2.12 Å. At a charge of −1, with one unpaired electron and 64% of the atoms' spin on one N, it has 5 Mg at 2.07 to 2.21 Å, where F had 4 Mg at 2.12 Å, and lies 0.3 Å off the site. At a charge of 0, with two unpaired electrons and 56% of the atoms' spin on one N, it has 5 Mg at 2.11 to 2.37 Å, where F had 4 Mg at 2.12 Å, and lies 0.3 Å off the site. At a charge of +1, with three unpaired electrons and 46% of the atoms' spin on one N, it has 5 Mg at 2.13 to 2.45 Å, where F had 4 Mg at 2.12 Å, and lies 0.3 Å off the site.", "HSE06 often makes so wide a gap too narrow, by a few tenths of an eV or, in the widest, by over 2 eV, so levels may lie further from one edge or both than is given, and one just inside the true gap may be missed."]}, "run_times": {"this_property": ["Our DFT code, r²SCAN single point (8 atoms, 128 k-points): 5 s on 4 vCPUs (AMD EPYC).", "Our DFT code, HSE06 single point with band energies (8 atoms, 147 k-points, bands at 2 k-points): 20 s on 16 vCPUs (AMD EPYC).", "Our DFT code, r²SCAN single point with band energies (8 atoms, 243 k-points, bands at 4 k-points): 4 s on 4 vCPUs (AMD EPYC).", "Our DFT code, r²SCAN DFPT Γ-point phonons, permittivity and Born charges with their ground state (8 atoms, 200 k-points, further k-points of its own for the field's response): 12 s on 16 vCPUs (AMD EPYC).", "pydefect, finite-size charge corrections, 29 runs: 2 to 4 s each on 4 vCPUs, summing to 69 s.", "Its runs, timed or not, include those on the perfect crystal, and the semilocal search for the defect's structures."]}}